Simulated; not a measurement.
{"formula": "C10H15N3O5", "space_group": "P2_1", "property": "band gap", "method": {"name": "HSE06, without phonons or spin–orbit coupling, but for the values that name the coupling", "program": "dft", "known_error": "In our tests on crystals of molecules or rare-gas atoms, HSE06's gap was 2 to 4.6 eV narrower than our G₀W₀'s and 3.8 narrower than one measured band gap, though 0.3 above one edge of absorption."}, "notes": ["Coordinates of k are in the reciprocal axes of the conventional cell."], "structure": {"cell": {"a": 4.875, "b": 12.905, "c": 8.74, "beta": 92.28}, "sites": [["C", "2a", 0.0159, 0.0026, 0.1361], ["C", "2a", 0.1017, 0.6754, 0.7968], ["C", "2a", 0.1559, 0.078, 0.5062], ["C", "2a", 0.1921, 0.9628, 0.5383], ["C", "2a", 0.185, 0.5, 0.976], ["C", "2a", 0.2521, 0.4016, 0.0582], ["C", "2a", 0.2757, 0.0915, 0.3494], ["C", "2a", 0.339, 0.5929, 1.0001], ["C", "2a", 0.454, 0.9373, 0.4553], ["C", "2a", 0.4606, 0.8275, 0.3938], ["H", "2a", 0.1524, 0.9379, 0.1585], ["H", "2a", 0.0555, 0.6051, 0.4907], ["H", "2a", 0.0228, 0.9176, 0.4856], ["H", "2a", 0.0757, 0.3492, 0.0471], ["H", "2a", 0.1721, 0.8696, 0.7144], ["H", "2a", 0.2781, 0.1226, 0.5905], ["H", "2a", 0.2659, 0.8108, 0.3308], ["H", "2a", 0.2977, 0.414, 0.1804], ["H", "2a", 0.3786, 0.1657, 0.3355], ["H", "2a", 0.3747, 0.168, 0.8652], ["H", "2a", 0.3667, 0.3352, 0.8009], ["H", "2a", 0.3682, 0.4517, 0.4667], ["H", "2a", 0.3998, 0.0362, 0.8274], ["H", "2a", 0.4479, 0.7937, 0.9587], ["H", "2a", 0.474, 0.7751, 0.4921], ["O", "2a", 0.0628, 0.7487, 0.7058], ["O", "2a", 0.2131, 0.9437, 0.6973], ["O", "2a", 0.3123, 0.3084, 0.6988], ["O", "2a", 0.4627, 0.0102, 0.33], ["O", "2a", 0.4869, 0.358, 0.9877], ["N", "2a", 0.0614, 0.0876, 0.2234], ["N", "2a", 0.2921, 0.6772, 0.9126], ["N", "2a", 0.467, 0.0993, 0.8883]], "relaxed_in": "r²SCAN+rVV10", "starting_structure": "a measured one from the Crystallography Open Database"}, "values": {"band_gap_eV": 4.73, "gap_type": "indirect", "valence_top_at": "zone-boundary point k = (0.5, 0, −0.5)", "conduction_bottom_at": "Γ", "least_direct_gap_eV": 4.89, "least_direct_gap_at": "zone-boundary point k = (0.5, 0, −0.5)", "band_gap_with_spin_orbit_eV": 4.73}, "ground_state": {"method": "r²SCAN+rVV10", "program": "dft", "energy_above_hull_meV_per_atom": 196, "band_gap_eV": 3.84, "magnetic_order": "none"}, "notes_on_the_results": {"notes": ["Spin–orbit coupling doesn't change the gap in r²SCAN on this structure, and so is taken not to change HSE06's.", "The remaining notes are on the crystal's structure and ground state.", "Its volume ends 5% smaller than in the measured structure from which it began. The calculation leaves out thermal and zero-point expansion."]}, "run_times": {"this_property": ["HSE06 single point with band energies (66 atoms, 12 k-points, bands at 7 k-points): 93 s on 16 vCPUs (Intel Xeon).", "r²SCAN single point, 2 runs (66 atoms): 10 s (24 k-points) and 44 s (72 k-points) on 16 vCPUs.", "r²SCAN single point with band energies, 3 runs (66 atoms, 24 k-points): from 13 s (bands at 10 k-points) to 45 s (bands at 72 k-points) on 16 vCPUs, summing to 80 s.", "r²SCAN+SOC single point with band energies (66 atoms, 24 k-points, with a search for the band edges over many further k-points): 2.2 min on 16 vCPUs (AMD EPYC).", "Together these used 96 vCPU-minutes.", "Of these, the runs added for a study of the band edges with spin–orbit coupling (methods run: r²SCAN, r²SCAN+SOC) used 71 vCPU-minutes.", "A calculation may also rest on runs that weren't added for it."]}}